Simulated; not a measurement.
{"formula": "Ni3Cu2Ga8", "space_group": "Cmmm", "property": "relaxed structure and formation energy", "method": {"name": "r²SCAN", "program": "dft", "known_error": "On alloys and other crystals with few anions or none in our tests, it missed measured formation enthalpies by 0.05 eV per atom and volumes by 1.5% on average. Its competing phases and elements may have used any of our builds. Put on one zero, their energies agreed within 0.13 meV per atom in nine of ten, but about one magnetic run in fifty ended in another state."}, "notes": ["A learned potential took the relaxation's first steps, and DFT finished it. No distortion of lower symmetry was looked for, except any that an order of spins or orbitals brings, so the crystal may be unstable against one.", "The hull is built from a list of measured and predicted phases of these elements, in the same method. Most of those were relaxed by a learned potential and then loosely by DFT, which in a few left the potential's cell as it was.", "In our tests the cohesive energies of 22 transition metals missed by 0.4 eV per atom on average, and a compound carries its elements' errors in proportion.", "The states at the Fermi level are averaged over about 0.1 eV.", "A label such as Ni1 counts that element's sites, in the structure's order.", "The formation energy is relative to ferromagnetic fcc Ni, fcc Cu and α-Ga.", "Our list of phases has no other structure of this formula, so none was compared."], "structure": {"cell": {"a": 8.033, "b": 11.477, "c": 4.039}, "sites": [["Ni", "2a", 0, 0, 0], ["Ni", "4h", 0.2453, 0, 0.5], ["Cu", "4i", 0, 0.248, 0], ["Ga", "4j", 0, 0.1287, 0.5], ["Ga", "4j", 0, 0.3795, 0.5], ["Ga", "8p", 0.2404, 0.3765, 0]], "relaxed_in": "r²SCAN", "before_relaxation": {"source": "a calculated one from the Alexandria database", "space_group": "Cmmm", "cell": {"a": 8.137, "b": 11.724, "c": 4.08}, "sites": [["Ni", "2a", 0, 0, 0], ["Ni", "4h", 0.2427, 0, 0.5], ["Cu", "4i", 0, 0.2496, 0], ["Ga", "4j", 0, 0.1301, 0.5], ["Ga", "4j", 0, 0.3807, 0.5], ["Ga", "8p", 0.2411, 0.3761, 0]]}}, "values": {"formation_energy_eV_per_atom": -0.243, "energy_above_hull_meV_per_atom": 47, "cohesive_energy_eV_per_atom": 3.66, "band_gap_eV": 0.0, "states_at_fermi_level_per_eV_per_atom": 0.35, "unenhanced_sommerfeld_coefficient_mJ_per_K2_per_mol_of_atoms": 0.83, "density_g_per_cm3": 7.68, "volume_Å3_per_atom": 14.32, "magnetic_order": "none", "dimensions_of_bonding": 3, "is_polar": false, "nearest_neighbours_Å": {"Cu–Ga": 2.43, "Ni–Ga": 2.46}, "neighbours": {"Ni1": "8 Ga (4 at 2.50 and 4 at 2.52 Å), 4 Ni at 2.82 Å and 2 Cu at 2.85 Å", "Ni2": "8 Ga (2 at 2.46 and 6 at 2.47 Å) and 2 Ni at 2.82 Å", "Cu": "8 Ga at 2.43 to 2.53 Å and 1 Ni at 2.85 Å", "Ga1": "2 Cu at 2.44 Å, 4 Ni (2 at 2.46 and 2 at 2.50 Å) and 6 Ga (1 at 2.88, 4 at 2.90 and 1 at 2.95 Å)", "Ga2": "2 Ni at 2.47 Å, 2 Cu at 2.52 Å and 6 Ga (1 at 2.77, 4 at 2.79 and 1 at 2.88 Å)", "Ga3": "2 Cu at 2.43 and 2.53 Å, 3 Ni (2 at 2.47 and 1 at 2.52 Å) and 6 Ga at 2.79 to 2.91 Å"}, "lowest_mixture_of_other_formulas": [{"formula": "Ni3Ga7", "space_group": "R-3m", "share_of_atoms": 0.462, "formation_energy_eV_per_atom": -0.337, "structure_is_from": "our own calculations"}, {"formula": "CuGa", "space_group": "C2/m", "share_of_atoms": 0.308, "formation_energy_eV_per_atom": -0.116, "structure_is_from": "our own calculations"}, {"formula": "Ni2Ga3", "space_group": "P-3m1", "share_of_atoms": 0.231, "formation_energy_eV_per_atom": -0.426, "structure_is_from": "the Materials Project"}], "energy_above_that_mixture_meV_per_atom": 47}, "notes_on_the_results": {"notes": ["No lower state came from starting with parallel or opposed spins."]}, "run_times": {"relaxation_and_ground_state": ["The learned potential PET-OMat, first guess at the structure, which DFT may not use (13 atoms): 12 s on 4 vCPUs (AMD EPYC).", "r²SCAN single point, 8 runs (13 atoms): from 19 s (216 k-points, light settings) to 54 s (432 k-points) on 4 vCPUs (Intel Xeon), summing to 3.9 min.", "r²SCAN single point, 4 runs (26 atoms, spin-polarised, light settings): from 12 s (108 k-points) to 43 s (160 k-points) on 16 vCPUs, summing to 95 s.", "r²SCAN relaxation, 2 runs (13 atoms): 9 s (224 k-points, 6 steps) and 27 s (432 k-points, 5 steps) on 16 vCPUs.", "r²SCAN single point with band energies (13 atoms, 250 k-points, bands at 185 k-points): 9 s on 16 vCPUs (AMD EPYC).", "Together these used 54 vCPU-minutes."]}}